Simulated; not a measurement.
{"formula": "Sc2Fe2GeSiC", "space_group": "Cm", "property": "relaxed structure and formation energy", "method": {"name": "r²SCAN", "program": "dft", "known_error": "On magnetic metals in our tests, it missed measured formation enthalpies by 0.08 eV per atom and volumes by 2% on average. Its competing phases and elements may have used any of our builds. Put on one zero, their energies agreed within 0.13 meV per atom in nine of ten, but about one magnetic run in fifty ended in another state."}, "notes": ["A learned potential took the relaxation's first steps, and DFT finished it. No distortion of lower symmetry was looked for, except any that an order of spins or orbitals brings, so the crystal may be unstable against one.", "The hull is built from a list of measured and predicted phases of these elements, in the same method. Most of those were relaxed by a learned potential and then loosely by DFT, which in a few left the potential's cell as it was.", "In our tests the cohesive energies of 22 transition metals missed by 0.4 eV per atom on average, and a compound carries its elements' errors in proportion.", "The states at the Fermi level are averaged over about 0.1 eV.", "A label such as Sc1 counts that element's sites, in the structure's order.", "Our list of phases has no other structure of this formula, so none was compared.", "r²SCAN puts the magnetic metals Cr, Fe and Co too low in energy beside many of their compounds, so one that has been made can seem unstable, most of all where that element is among its competing phases. In our tests, the formation energies of CoSb, Co₂P, Zr₂Co, HfCo₂, FeGe, FeSi and Cr₃Si lay about 0.1 to 0.2 eV per atom above measured ones, but those of Pt's alloys with Cr or Fe (CrPt₃, FePt, FePt₃ and Fe₃Pt) lay about as far below.", "A non-collinear magnetic order, of which none was calculated, may be lower.", "r²SCAN can give a metal moments that are too large, or that the real one lacks, and can choose the wrong order."], "structure": {"cell": {"a": 10.317, "b": 3.58, "c": 6.657, "beta": 125.09}, "sites": [["Sc", "2a", 0, 0, 0], ["Sc", "2a", 0.1275, 0, 0.56], ["Fe", "2a", 0.359, 0, 0.1916], ["Fe", "2a", 0.7629, 0, 0.3525], ["Ge", "2a", 0.4238, 0, 0.6184], ["Si", "2a", 0.707, 0, 0.9456], ["C", "2a", 0.5623, 0, 0.2775]], "relaxed_in": "r²SCAN", "before_relaxation": {"source": "a calculated one from the Open Quantum Materials Database", "space_group": "Cm", "cell": {"a": 10.244, "b": 3.797, "c": 6.437, "beta": 127.77}, "sites": [["Sc", "2a", 0, 0, 0], ["Sc", "2a", 0.1143, 0, 0.5695], ["Fe", "2a", 0.3509, 0, 0.1788], ["Fe", "2a", 0.755, 0, 0.3718], ["Ge", "2a", 0.4055, 0, 0.595], ["Si", "2a", 0.7151, 0, 0.9814], ["C", "2a", 0.5546, 0, 0.2805]]}}, "values": {"formation_energy_eV_per_atom": -0.552, "energy_above_hull_meV_per_atom": 9, "cohesive_energy_eV_per_atom": 5.34, "band_gap_eV": 0.0, "states_at_fermi_level_per_eV_per_atom": 0.39, "unenhanced_sommerfeld_coefficient_mJ_per_K2_per_mol_of_atoms": 0.92, "density_g_per_cm3": 5.19, "volume_Å3_per_atom": 14.37, "magnetic_order": "antiferromagnetic", "kind_of_order_is_decided_in_this_method": true, "net_moment_μB_per_formula_unit": 0.0, "dimensions_of_bonding": 3, "is_polar": true, "nearest_neighbours_Å": {"Fe–C": 1.83, "Fe–Si": 2.32, "Sc–C": 2.38, "Fe–Ge": 2.39}, "neighbours": {"Sc1": "2 C at 2.38 Å (98° apart), 2 Ge at 2.83 Å, 3 Si (1 at 2.83 and 2 at 2.96 Å), 5 Fe (2 at 2.96, 2 at 3.01 and 1 at 3.15 Å) and 5 Sc (1 at 3.16, 2 at 3.58 and 2 at 3.69 Å) [1 more Fe at 3.53 Å]", "Sc2": "2 C at 2.40 Å (97° apart), 2 Si at 2.84 Å, 3 Ge (1 at 2.85 and 2 at 2.95 Å), 6 Fe at 3.01 to 3.44 Å and 5 Sc (1 at 3.16, 2 at 3.58 and 2 at 3.69 Å)", "Fe1": "1 C at 1.83 Å, 2 Si at 2.32 Å, 1 Ge at 2.52 Å, 2 Fe at 2.56 Å and 5 Sc (4 at 3.01 and 1 at 3.15 Å)", "Fe2": "1 C at 1.83 Å, 2 Ge at 2.39 Å, 1 Si at 2.42 Å, 2 Fe at 2.56 Å and 5 Sc (2 at 2.96, 2 at 3.05 and 1 at 3.18 Å)", "Ge": "3 Fe (2 at 2.39 and 1 at 2.52 Å), 1 Si at 2.44 Å and 5 Sc (2 at 2.83, 1 at 2.85 and 2 at 2.95 Å)", "Si": "3 Fe (2 at 2.32 and 1 at 2.42 Å), 1 Ge at 2.44 Å and 5 Sc (1 at 2.83, 2 at 2.84 and 2 at 2.96 Å)", "C": "2 Fe at 1.83 Å (178° apart) and 4 Sc (2 at 2.38 and 2 at 2.40 Å) [CFe₂Sc₄ octahedron, angles 83 to 98°]"}, "shortest_distances_of_other_pairs_Å": {"Ge–Ge": 3.58, "Si–Si": 3.58}, "lowest_mixture_of_other_formulas": [{"formula": "Sc2Fe2Ge2C", "space_group": "C2/m", "share_of_atoms": 0.438, "formation_energy_eV_per_atom": -0.529, "structure_is_from": "our own calculations"}, {"formula": "ScFe2Si2", "space_group": "Pbcm", "share_of_atoms": 0.357, "formation_energy_eV_per_atom": -0.567, "structure_is_from": "the Materials Project"}, {"formula": "Sc3FeC4", "space_group": "Immm", "share_of_atoms": 0.143, "formation_energy_eV_per_atom": -0.499, "structure_is_from": "the Materials Project"}, {"formula": "Sc4Ge2C", "space_group": "I4/mmm", "share_of_atoms": 0.062, "formation_energy_eV_per_atom": -0.89, "structure_is_from": "OQMD"}], "energy_above_that_mixture_meV_per_atom": 9}, "notes_on_the_results": {"notes": ["The formation energy is relative to hcp Sc (ferromagnetic in r²SCAN, unlike the real metal; the moments lower that metal by about 40 meV per Sc atom), ferromagnetic bcc Fe, diamond Ge, diamond Si and graphite."]}, "run_times": {"relaxation_and_ground_state": ["The learned potential PET-OMat, first guess at the structure, which DFT may not use (7 atoms): 9 s on 4 vCPUs (Intel Xeon).", "r²SCAN single point (7 atoms, 96 k-points, spin-polarised): 3.0 min on 4 vCPUs (AMD EPYC).", "r²SCAN relaxation, 5 runs (spin-polarised): from 32 s (7 atoms, 360 k-points, 8 steps) to 99 s (28 atoms, 100 k-points, 9 steps) on 16 vCPUs (AMD EPYC), summing to 5.1 min.", "r²SCAN single point (7 atoms, 450 k-points, light settings): 13 s on 4 vCPUs (AMD EPYC).", "r²SCAN single point, 40 runs (spin-polarised): from 10 s (7 atoms, 450 k-points, light settings) to 3.4 min (28 atoms, 216 k-points) on 16 vCPUs (AMD EPYC), summing to 21 min.", "r²SCAN relaxation, 2 runs (7 atoms, 360 k-points, spin-polarised): 6.3 min (10 steps) and 12 min (11 steps) on 16 vCPUs (AMD EPYC).", "r²SCAN relaxation, with its SCF unconverged (7 atoms, 360 k-points, spin-polarised, 1 step): 2.7 min on 16 vCPUs (AMD EPYC).", "r²SCAN single point with band energies (14 atoms, 540 k-points, bands at 327 k-points, spin-polarised): 84 s on 16 vCPUs (AMD EPYC).", "Together these used 13 vCPU-hours."]}}